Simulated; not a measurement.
{"formula": "CoRuIr4", "space_group": "Cmc2_1", "property": "plasma frequency and Fermi velocity", "method": {"name": "r²SCAN", "program": "The DFT code and BoltzTraP2 26.3.1", "known_error": "In our tests on 28 metals, its plasma frequencies missed the measured ones by 13% in the median and were mostly too high, most of all in the magnets Fe and FeSn, at 1.7 and 2.6 times the measured."}, "notes": ["BoltzTraP2 interpolated the bands from 5229 irreducible k-points. The sums over the Fermi surface are at 300 K, without spin–orbit coupling. The plasma frequency is Drude's, unscreened. All electrons are taken to have one mean free path λ, which isn't calculated. Correlations that make electrons heavier are left out.", "These are the figures of the magnetic order that is given, and can change much with that order.", "The remaining notes are on the crystal's structure and ground state.", "r²SCAN puts the magnetic metals Cr, Fe and Co too low in energy beside many of their compounds, so one that has been made can seem unstable, most of all where that element is among its competing phases.", "r²SCAN can give a metal moments that are too large, or that the real one lacks, and can choose the wrong order."], "values": {"plasma_frequency_eV": 3.9, "rms_fermi_velocity_1e5_m_per_s": 3.05, "resistivity_times_mean_free_path_1e-16_ohm_m2": 10.8, "lowest_plasma_frequency_eV": 3.17, "highest_plasma_frequency_eV": 4.25, "resistivity_times_mean_free_path_along_best_axis_1e-16_ohm_m2": 9.35, "resistivity_times_mean_free_path_along_worst_axis_1e-16_ohm_m2": 14.7}, "structure": {"cell": {"a": 3.787, "b": 11.379, "c": 7.579}, "sites": [["Co", "4a", 0, 0.1647, 0], ["Ru", "4a", 0, 0.3322, 0.2493], ["Ir", "4a", 0, 0.0018, 0.7503], ["Ir", "4a", 0, 0.1669, 0.5003], ["Ir", "4a", 0, 0.3307, 0.7486], ["Ir", "4a", 0, 0.4984, 0.4989]], "relaxed_in": "r²SCAN", "starting_structure": "a calculated one from the Alexandria database"}, "ground_state": {"method": "r²SCAN", "program": "dft", "energy_above_hull_meV_per_atom": 56, "magnetic_order": "antiferromagnetic"}, "notes_on_the_results": {"notes": ["The plasma frequency is 4.25 eV along c, 4.19 along a and 3.17 along b, with a root mean square of 3.90. On their own k-mesh, these sums have 0.85 states per eV and atom at the Fermi level.", "The resistivity times λ is 9.35 × 10⁻¹⁶ Ω m² along c, 9.63 along a and 14.7 along b, with a harmonic mean of 10.8."]}, "run_times": {"this_property": ["r²SCAN single point with band energies, 46 runs (24 atoms, 270 k-points, spin-polarised): from 57 s (bands at 50 k-points) to 8.1 min (bands at 249 k-points) on 16 vCPUs, summing to 2.7 h.", "BoltzTraP2, band interpolation and Boltzmann transport, 5 runs (24 atoms): from 5 s (40 bands, 50 irreducible k-points) to 37 s (40 bands, 2,025 irreducible k-points) on 4 vCPUs (AMD EPYC), summing to 67 s.", "BoltzTraP2, band interpolation and Boltzmann transport (24 atoms, 40 bands, 5,229 irreducible k-points): 4.2 min on 32 vCPUs (AMD EPYC).", "Together these used 46 vCPU-hours."]}}